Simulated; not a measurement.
{"formula": "HfNbSi2As2", "space_group": "P4mm", "property": "optical response and colour of a metal", "method": {"name": "r²SCAN", "program": "dft", "known_error": "In our tests on 21 metals, its reflectance near 633 nm missed the measured one by 4 percentage points in the median, but by 19 to 28 in copper, TiN and AuAl₂, and in an earlier test by 38 in VN."}, "notes": ["The spectrum is that of independent particles, without local fields or spin–orbit coupling. The free electrons' damping isn't calculated, but taken as 0.1 eV. The transitions between bands are smeared by 0.1 eV, and their lifetimes, which would smooth peaks and dips, are left out.", "A reflectance is a flat surface's at normal incidence, and the colour is that of its mirror reflection in daylight. They and ε are means over polarisations. The film is free-standing and has that mean ε, and the sunlight is AM1.5G. The sphere is far smaller than the wavelength, and a value for a range is a mean over photon energy.", "The lowest plasmon is taken as the first energy at which ε₁ rises through zero with an ε₂ under 2, or under 5 if that zero is sharp. The strongest peak of energy loss can lie far higher. Over 8 eV ε₁ often grazes zero, so the plasmon can be many eV wide, and another zero could have counted. Its energy hasn't been tested against measurement."], "values": {"unscreened_plasma_energy_of_free_electrons_eV": 3.7, "least_unscreened_plasma_energy_over_polarisations_eV": 2.09, "polarisation_of_plasmon_and_onset": "across c", "lowest_plasmon_eV": 19.86, "interband_onset_eV": null, "reflectance_percent": {"450 nm": 52, "550 nm": 48, "633 nm": 45, "650 nm": 44}, "permittivity_at_633_nm": {"ε1": 16, "ε2": 15}, "interband_ε2": {"0.5 eV": 34, "0.75 eV": 20, "1 eV": 17, "1.25 eV": 17, "1.5 eV": 14, "2 eV": 15, "3 eV": 25, "5 eV": 14}, "colour_CIELAB": {"L*": 75, "a*": 0, "b*": -5, "C*": 5}, "sunlight_absorbed_by_an_opaque_piece_percent": 50, "daylight_through_a_10_nm_film_percent": 22, "width_of_hyperbolic_range_eV": 0.0, "absorption_of_a_small_sphere_in_water_um2_per_um3": {"400 to 700 nm": 7.4, "700 to 1350 nm": 5.3}, "mean_interband_ε2_from_800_to_2500_nm": 19}, "structure": {"cell": {"a": 3.541, "c": 8.085}, "sites": [["Hf", "1a", 0, 0, 0], ["Nb", "1b", 0.5, 0.5, 0.4819], ["Si", "2c", 0.5, 0, 0.7332], ["As", "1a", 0, 0, 0.3537], ["As", "1b", 0.5, 0.5, 0.1312]], "relaxed_in": "r²SCAN", "starting_structure": "a calculated one from the Open Quantum Materials Database"}, "ground_state": {"method": "r²SCAN", "program": "dft", "energy_above_hull_meV_per_atom": 11, "magnetic_order": "none"}, "notes_on_the_results": {"notes": ["The free electrons' plasma energy is 3.70 eV (4.3 across c and 2.1 along c). The plasmon is given for light polarised across c, where the crystal conducts best. That polarisation's ε₁ first rises through zero at 1.01 eV, but with an ε₂ of 20 that is too damped to count as a plasmon. The lowest zero that is sharp, or has little loss, is the plasmon at 19.86 eV.", "Up to 8 eV, the mean ε₂ of the transitions between bands has a local peak of 26 at 2.9 eV. For light polarised across c, the ε₂ of the transitions between bands is already over 1 at 0.3 eV, the lowest energy that is looked at, so no onset is given. A clear window, in which it stays under 1 just above the plasmon, is looked for only where the plasmon lies under 5 eV.", "At 633 nm, depending on the polarisation, it reflects 43% across c and 47% along c, a contrast of 4 points.", "The absorption of a small sphere of it in water has no strong, clear peak between 0.5 and 5 eV, but rises to 35 μm² per μm³ by 5 eV. The sphere's plasmon needs ε₁ near −3.5 and a small ε₂.", "From 0.3 eV, the lowest energy that is looked at, to 1.00 eV, ε₁ is negative for one polarisation and positive for another, and that is the widest of several such stretches. But to count as hyperbolic it has to be larger in size than ε₂ in both, and no such range is 0.05 eV wide. Within that stretch it comes nearest at 0.74 eV, where ε is −14 + 23i across c and 14 + 24i along c."]}, "run_times": {"this_property": ["r²SCAN single point with independent-particle optics (6 atoms, 576 k-points, 41 empty bands, k·p interpolation between the k-points): 6.8 min on 4 vCPUs (AMD EPYC)."]}}